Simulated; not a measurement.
{"fragment": "MoH", "formula": "MoH", "face": "β-Mo₂N(001)", "about": "Part of a network of reactions for the thermal atomic layer deposition of Mo2N on itself. The slab was cut from the crystal at rev-vdW-DF2's lattice (a = 4.244, c = 7.987 Å), and is 10.3 Å thick, with its lowest 67% of atoms held and Mo and N outermost. In rev-vdW-DF2 it had the lowest surface energy of 12 endings with the film's own formula, of 8 low-index faces that aren't polar, each in its smallest cell. In rev-vdW-DF2's tests of this slab with Cl, CO and an adatom, a finer k-mesh than the energies' moved an energy of adsorption by up to 0.03 eV (1.3%), a wider cell (where the site was the same) by 0.01 eV (0.4%), and more held layers by 0.01 eV (0.6%), where the percentages are of those energies' mean size. In rev-vdW-DF2 3.5% of the bulk crystal's phonon modes are imaginary, down to 125i cm⁻¹, so it may distort, though this slab didn't. By that functional's static energies this ending would take up more N wherever the film is stable, so a lone fragment here binds to a face that would probably be partly covered. Vibrations are taken on a rigid slab, so by the reduced mass the stretch of a bond to one of its N, other than H's, can be a quarter or more too low. The film is taken to be this form of the crystal, though it may grow in another, or be amorphous.", "method": "Plane-wave PAW DFT. rev-vdW-DF2 made the structures and vibrations, from starts that learned potentials proposed, and r²SCAN+rVV10, optB88-vdW and RPBE are single points on those structures. optB88-vdW is close kin to rev-vdW-DF2, so their agreement shows little, and RPBE has no dispersion, so it binds large fragments too weakly. A star marks what is adsorbed. Each fragment is alone in its cell on a clean face, where a film that grows is crowded and rough. Energies are electronic, with no zero-point energy unless they say so. The slab is Mo72N36, with its lowest 72 atoms held, in a cell of 1.08 nm² by 25 Å, with a dipole correction. Its k-mesh is 2×2 shifted for structures and 3×3 shifted for energies, which are extrapolated from a Gaussian smearing of 0.2 eV. Each energy had a search for lower electronic states. rev-vdW-DF2's also tested for a magnet, and the other methods have spin only where it found one. Free molecules and solids were relaxed in rev-vdW-DF2 too, in cells and meshes of their own, and each method has one cutoff for them and the slab. Atoms count as bonded within 1.22 times the sum of their covalent radii plus 0.1 Å, and hollows of different stacking aren't told apart. Wavenumbers are with the slab held still, so by the reduced mass the stretch of a bond to one of its atoms is too low, by up to about half where that atom is much the lighter.", "search": "The learned potential PET-MAD relaxed 32 starts, which were made by docking it at random sites. It then tried 16 changes to the lowest. Another learned potential relaxed 48 more starts. DFT relaxed 4 of the proposed structures.", "known_errors": ["Against 9 binding energies of H, O and small molecules on Ru, Rh and Ir, derived from measurements, the mean absolute error was 0.33 eV (29% of the mean size) in rev-vdW-DF2, 0.49 (43%) in r²SCAN+rVV10, 0.33 (29%) in optB88-vdW and 0.29 (25%) in RPBE. In rev-vdW-DF2, all of them were too strong. RPBE's error is mostly that of NH₃ and two alkanes, which it binds too weakly or not at all. In rev-vdW-DF2, 7 differences between them of over 0.2 eV (0.61 on average) were 25% off, and 100% had the right sign. So rev-vdW-DF2 missed our pass mark (0.2 eV and 25%, with differences under 50% off and 85% right in sign). Trends between faces are barely tested. No measured case had a halogen, a precursor or a large ligand, or was on Mo or a compound.", "In all 26 whole reactions that were checked against tabulated enthalpies (of metal halides, carbonyls and RuO₄), all four methods put the way from the gaseous precursor to the film too far uphill, by a mean 1.6 to 1.9 eV a molecule (47% to 57% of the mean size). Their spread doesn't show this error, and how it's shared among the steps is unknown.", "A random 75 early fragments were searched again, about three times as hard and from another seed. In rev-vdW-DF2 that found a state over 0.1 eV lower (3% of a mean formation energy) in 6 of them, by at most 0.8 eV. The larger ones among them had had about 50 to 65 starts on PET-MAD, where later ones have 112."], "formation_energy_eV": {"reaction": "Mo(solid) + 0.5 H2(g) → MoH*", "rev-vdW-DF2": 1.39, "r²SCAN+rVV10": 1.46, "optB88-vdW": 1.33, "RPBE": 1.59, "range": "0.26 eV, 18% of their mean size (0.13 eV without RPBE)", "signs": "agree"}, "in_rev-vdW-DF2": {"bonded": "Mo to 5 Mo; H to 1 Mo", "bonds_to_the_slab_Å": {"Mo1–Mo(s)": [2.39, 2.59, 2.6, 2.8, 3.46], "H2–Mo(s)": [1.8]}, "own_bonds_Å": {"Mo1–H2": 2.04}, "bader_charge_e": -0.24, "bader_charges_e": {"Mo1": 0.15, "H2": -0.39}, "work_function_eV": {"clean": 4.15, "with_it": 3.97}, "d_band_centre_of_the_bonded_atoms_when_clean_eV": -0.33, "largest_move_of_a_slab_atom_Å": 0.19, "wavenumbers_cm-1": "92 108 192 573 824 1467", "poses_and_their_eV_above_it_on_the_structures_mesh": [["Mo to 5 Mo; H to 1 Mo", 0.0], ["Mo to 4 Mo; H to 1 Mo", 0.02], ["Mo to 3 Mo and 1 N; H to 1 Mo", 0.22]], "structure_Å": "Mo1 0.00 0.00 1.36; H2 -1.46 -1.41 1.52; Mo(s) -0.16 -0.15 -2.09; Mo(s) 1.29 1.29 -0.18; Mo(s) -1.63 -1.60 -0.26; Mo(s) 1.27 -1.60 -0.23; Mo(s) -1.59 1.31 -0.23"}, "run_times": ["a search for a fragment's poses with the learned potential PET-MAD (110 atoms): 150 s on 16 vCPUs (AMD EPYC).", "relaxations with a learned potential, and not DFT (110 atoms): 7 s on one shared H100.", "rev-vdW-DF2 relaxation of a slab, 5 runs (108 to 110 atoms): 56 to 568 s each on 16 vCPUs (AMD EPYC, Intel Xeon).", "rev-vdW-DF2 single point on a slab, with a search for lower electronic states, 4 runs (108 to 110 atoms): 35 to 1,919 s each on 16 vCPUs (AMD EPYC, Intel Xeon).", "r²SCAN+rVV10 single point on a slab, with a search for lower electronic states, 2 runs (108 to 110 atoms): 332 to 409 s each on 16 vCPUs (Intel Xeon).", "optB88-vdW single point on a slab, with a search for lower electronic states, 2 runs (108 to 110 atoms): 89 to 247 s each on 16 vCPUs (AMD EPYC, Intel Xeon).", "RPBE single point on a slab, with a search for lower electronic states, 2 runs (108 to 110 atoms): 180 to 196 s each on 16 vCPUs (Intel Xeon).", "rev-vdW-DF2 force constants of an adsorbate by finite differences in the DFT code (110 atoms): 244 s on 16 vCPUs (AMD EPYC)."]}